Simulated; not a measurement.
{"formula": "K3NbSe4", "space_group": "Pnma", "property": "point defect", "of": {"defect": "Ba on K's site", "site": ["K", "8d", 0.0562, 0.5457, 0.2923]}, "method": {"name": "HSE06 supercell at one k-point, with the atoms held where r²SCAN+rVV10 left them after a search in PBEsol, and corrected for its size", "program": "VASP 6.6.1, with our DFT code for the band gap and the permittivities, and pydefect 0.10.1 for the correction"}, "notes": ["Charges from +1 to −1 were calculated, in a supercell of 64 atoms whose images lie 13.6 Å apart. There, at one mean-value k-point, away from Γ, VASP relaxed twelve defect structures with PBEsol, and then, with r²SCAN+rVV10, the best at each charge that the defect held. A relaxation stops, often at its first step in the second functional, once it is predicted to gain under 4 meV more in the first or 8 meV in the second, and that gain is counted. One that runs out of steps may have up to 50 meV left. The size correction (after Kumagai and Oba) uses a static permittivity of 6.9 to 10.8 by axis. Of two sites it is on the one that is lowest at a charge of +1, by 0.21 eV in PBEsol. Its other charges were started only there, and on another site its levels may differ.", "The remaining notes are on the crystal's structure and ground state.", "The gap in r²SCAN+rVV10 is typically 20 to 30% too narrow, by our tests."], "caution": "Some of these results are doubtful; see the notes after them.", "values": {"stable_charges": null, "transition_levels": null}, "structure": {"cell": {"a": 9.597, "b": 11.005, "c": 9.659}, "sites": [["K", "4c", 0.1298, 0.25, 0.0886], ["K", "8d", 0.0562, 0.5457, 0.2923], ["Nb", "4c", 0.2122, 0.25, 0.5156], ["Se", "4c", 0.19, 0.25, 0.7624], ["Se", "4c", 0.4824, 0.25, 0.0848], ["Se", "8d", 0.1657, 0.5698, 0.9479]], "relaxed_in": "r²SCAN+rVV10", "starting_structure": "a calculated one from the Materials Project"}, "ground_state": {"method": "r²SCAN+rVV10", "program": "our DFT code", "energy_above_hull_meV_per_atom": 0, "magnetic_order": "none"}, "notes_on_the_results": {"notes": ["VASP then ran HSE06 on four of the defect's structures and on the perfect cell, with the atoms held. Those are the states that were stable in r²SCAN or might become so, and the hybrid hasn't tested any other charge. The valence-band top is the perfect cell's highest level, moved by r²SCAN's step from its k-point to the true top, and the gap of 2.7 eV is HSE06's by our DFT code.", "Its levels in HSE06 aren't settled, since not every run finished soundly.", "Counting from the valence-band top, the study from r²SCAN+rVV10's energies, in the same gap, has (+1/0) at 1.98 eV. That study's energy at a charge of 0 isn't plain r²SCAN's, whose self-interaction tends to spread a carrier. The trapped electron's energy is taken from its orbital, as calculated in the same structure without that carrier.", "These further numbers aren't settled. By HSE06's own states, at +1, 0 and −1, (+1/0) lies 0.46 eV below the conduction-band bottom."], "on_the_method": {"known_error": "Twenty donors' levels were 0.13 eV from measured ones on average, but the eight deeper than 0.1 eV were 0.3 off and the worst 1.2."}}, "run_times": {"this_property": ["Our DFT code, r²SCAN single point (32 atoms, 8 k-points): 24 s on 4 vCPUs (AMD EPYC).", "Our DFT code, r²SCAN single point (32 atoms, 36 k-points): 13 s on 16 vCPUs (AMD EPYC).", "Our DFT code, r²SCAN single point with band energies, 2 runs (32 atoms): 9 s (3×3×3 k-mesh, bands at 4 k-points) and 27 s (8 k-points, bands at 46 k-points) on 16 vCPUs (AMD EPYC).", "Our DFT code, r²SCAN single point with band energies (32 atoms, 8 k-points, bands at 4 k-points): 27 s on 4 vCPUs (AMD EPYC).", "Our DFT code, HSE06 single point (32 atoms, 4 k-points): 3.0 min on 32 vCPUs (Intel Xeon).", "Our DFT code, r²SCAN DFPT Γ-point phonons, permittivity and Born charges with their ground state (32 atoms, 3×3×3 k-mesh, further k-points of its own for the field's response): 7.2 min on 16 vCPUs (Intel Xeon).", "pydefect, finite-size charge corrections, 23 runs: 2 to 6 s each on 4 vCPUs (AMD EPYC), summing to 63 s.", "Its runs, timed or not, include those on the perfect crystal, and the semilocal search for the defect's structures."]}}